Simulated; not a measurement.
{"material": "amorphous C₈₅Si₁₅ at 2.106 g/cm³", "nominal_atomic_percent": {"C": 85.0, "Si": 15.0}, "how_its_cells_were_made": "Learned potentials (NEPs) cooled 6 melts of about 100 atoms (starting temperature 3900 to 4600 K) at 140 to 640 K/ps, at the stated density. Of several coolings of each, the amorphous one of lowest energy was annealed by the learned potential PET-MAD. The amorphous ones were 5 from NEP89. VASP, in r²SCAN+rVV10 without spin, then relaxed each glass's atoms at 0 K. Springs hindered gas molecules from forming while it was hot. The density is an input. So fast a quench leaves far more dangling bonds than a real film has, and the composition may really crystallise or unmix.", "remarks": ["Some of these results are doubtful; see the notes after them."], "cell": "Number 3 of 5. One cell's values scatter about the glass's.", "atoms_in_the_cell": {"C": 85, "Si": 15}, "structure": {"method": "A learned potential's quench, last relaxed in r²SCAN+rVV10 by our DFT code.", "cubic_cell_side_angstrom": 10.438, "positions_angstrom": {"C": [[0.29, 4.2, 4.92], [0.94, 5.21, 0.1], [8.66, 3.02, 1.27], [7.28, 3.89, 4.68], [2.59, 4.62, 3.98], [9.61, 9.39, 0.95], [6.25, 3.65, 5.67], [2.22, 1.01, 10.22], [4.83, 4.73, 1.83], [5.06, 6.95, 2.62], [10.01, 4.91, 0.51], [5.53, 9.39, 7.58], [5.62, 9.47, 8.98], [7.36, 8.53, 1.51], [5.11, 5.44, 0.55], [5.96, 8.29, 5.53], [8.88, 1.6, 1.35], [6.3, 6.72, 3.47], [4.56, 5.6, 2.89], [8.05, 7.41, 2.12], [10.15, 6.37, 5.42], [0.72, 3.06, 5.59], [4.04, 7.82, 3.28], [3.7, 5.31, 10.43], [7.4, 6.22, 5.63], [3.16, 7.08, 4.04], [0.08, 10.42, 0.64], [9.43, 3.65, 0.14], [6.31, 8.41, 9.65], [1.58, 6.5, 0.24], [9.53, 5.08, 5.15], [10.07, 1.28, 0.71], [3.0, 6.49, 0.12], [6.04, 2.07, 9.38], [1.04, 6.4, 4.87], [5.21, 0.86, 3.74], [4.82, 9.97, 4.01], [6.9, 1.56, 6.44], [5.49, 3.24, 10.0], [10.14, 0.02, 5.58], [9.28, 5.67, 1.42], [8.03, 0.58, 1.98], [1.93, 8.94, 0.47], [1.99, 7.43, 4.84], [7.46, 6.27, 2.69], [8.28, 9.71, 1.45], [3.97, 0.7, 1.61], [10.09, 8.05, 0.88], [9.16, 0.98, 6.02], [3.1, 4.05, 10.3], [1.75, 8.67, 5.62], [7.28, 7.69, 7.55], [1.02, 7.81, 0.51], [6.48, 7.13, 4.79], [3.88, 2.78, 2.85], [9.5, 7.28, 6.29], [3.33, 8.77, 0.77], [5.24, 7.06, 1.05], [3.04, 3.23, 3.84], [8.18, 7.01, 6.6], [1.69, 4.0, 10.27], [1.45, 10.24, 0.33], [8.09, 3.74, 2.34], [5.77, 2.41, 6.17], [6.29, 8.15, 0.69], [5.15, 9.4, 5.28], [3.64, 1.39, 0.32], [4.16, 9.23, 3.02], [7.07, 7.41, 8.92], [9.27, 7.09, 1.48], [8.14, 5.06, 5.05], [4.37, 1.43, 2.73], [4.32, 3.49, 1.71], [1.34, 5.05, 4.43], [5.95, 4.57, 10.06], [3.86, 7.54, 0.57], [7.81, 1.11, 5.52], [3.93, 9.74, 1.73], [7.47, 3.13, 3.5], [0.46, 1.59, 8.29], [4.1, 2.94, 0.31], [3.46, 5.68, 3.72], [6.31, 8.43, 6.91], [4.67, 10.05, 6.55], [8.19, 5.16, 2.2]], "Si": [[7.1, 1.29, 3.65], [0.71, 2.36, 10.09], [7.07, 5.41, 8.85], [4.97, 0.69, 9.57], [1.36, 0.0, 4.87], [2.16, 0.83, 8.29], [10.43, 8.87, 6.48], [9.52, 0.29, 7.91], [10.07, 2.56, 6.95], [4.14, 1.52, 6.77], [8.81, 3.74, 8.69], [2.85, 9.33, 7.05], [5.96, 5.24, 6.66], [7.47, 1.82, 8.28], [2.35, 2.17, 5.22]]}}, "density": {"method": "It's an input.", "g_per_cm3": 2.11}, "pressure": {"method": "The static pressure at that density, in r²SCAN+rVV10 by our DFT code.", "known_error": "It was within 1.5 GPa of VASP's in 19 films. It depends on the quench, and isn't a prediction of a deposited film's stress.", "gpa": -3.1}, "thermal_conductivity": {"method": "Calculated by the harmonic theory of Allen and Feldman, in r²SCAN+rVV10 without spin, by our plane-wave PAW DFT code. That relaxed the cell's atoms again at its volume, to 0.003 eV/Å, and found its force constants by perturbation theory, at 500 eV and the k-point (¼, ¼, ¼). They were interpolated to 4×4×4 wavevectors. The long-ranged forces of the Born charges are left out in this cell, where the filled and empty levels at that k-point, which may be a defect's, lie within 0.5 eV, and the levels there are smeared by 0.05 eV. A mode's diffusivity sums its couplings to the others by the heat flux, and we gave that sum's delta function a Gaussian's standard deviation of 2.3 meV, which is four spacings of the lower half of the modes. The modes have Bose–Einstein statistics, and the structure is frozen at every temperature. Anharmonicity, the long free paths of sound waves, any electrons' heat and a film's interfaces are left out.", "known_error": "It failed its check, and can read far too low. For 17 films of silicon nitride, silicon and carbon at room temperature, it gave a median 0.7 of the measured value, and 0.4 to 1.0 for eight in ten. It told them apart no better than one constant does. Hydrogenated silicon came out at a third of the measured value, and a bulk diamond-like carbon at under a tenth. Three carbon films read 0.8 to 1.5 at room temperature, and 0.4 to 0.9 at 100 K.", "at_300_k_w_per_m_k": 1.23, "along_x_y_and_z_at_300_k_w_per_m_k": [1.16, 1.7, 0.818], "by_temperature_w_per_m_k": {"100 K": 0.403, "150 K": 0.667, "200 K": 0.894, "250 K": 1.08, "300 K": 1.23, "400 K": 1.44, "500 K": 1.58, "600 K": 1.67}}, "notes_on_the_results": {"remarks": ["1 of the 6 melts ended with crystallites or stacked layers, and is left out."]}, "run_times": ["r²SCAN+rVV10 relaxation, perturbation theory and Allen–Feldman sums in our DFT code (100 atoms): 385 s on 16 vCPUs (AMD EPYC)."]}